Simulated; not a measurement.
{"formula": "La6ScMg5", "space_group": "Cmmm", "property": "optical response and colour of a metal", "method": {"name": "r²SCAN", "program": "dft", "known_error": "In our tests on 21 metals, its reflectance near 633 nm missed the measured one by 4 percentage points in the median, but by 19 to 28 in copper, TiN and AuAl₂, and in an earlier test by 38 in VN."}, "notes": ["The spectrum is that of independent particles, without local fields or spin–orbit coupling. The free electrons' damping isn't calculated, but taken as 0.1 eV. The transitions between bands are smeared by 0.1 eV, and their lifetimes, which would smooth peaks and dips, are left out.", "A reflectance is a flat surface's at normal incidence, and the colour is that of its mirror reflection in daylight. They and ε are means over polarisations. The film is free-standing and has that mean ε, and the sunlight is AM1.5G. The sphere is far smaller than the wavelength, and a value for a range is a mean over photon energy. The dip is the lowest clear local minimum from 390 to 750 nm, and its place is only rough.", "r²SCAN misplaces the f levels of La, so the transitions from or to them are unreliable.", "The lowest plasmon is taken as the first energy at which ε₁ rises through zero with an ε₂ under 2, or under 5 if that zero is sharp. The strongest peak of energy loss can lie far higher. Over 8 eV ε₁ often grazes zero, so the plasmon can be many eV wide, and another zero could have counted. Its energy hasn't been tested against measurement."], "values": {"unscreened_plasma_energy_of_free_electrons_eV": 2.45, "polarisation_of_plasmon_and_onset": "none, as they are those of the mean ε", "lowest_plasmon_eV": 10.44, "interband_onset_eV": null, "reflectance_percent": {"450 nm": 59, "550 nm": 57, "633 nm": 61, "650 nm": 61}, "permittivity_at_633_nm": {"ε1": -7.1, "ε2": 19}, "dip_in_reflectance": {"wavelength_nm": 520, "reflectance_percent": 54}, "interband_ε2": {"0.5 eV": 59, "0.75 eV": 39, "1 eV": 35, "1.25 eV": 35, "1.5 eV": 27, "2 eV": 18, "3 eV": 9.7, "5 eV": 3.0}, "plasmonic_quality_−ε1/ε2_at_633_nm": 0.38, "colour_CIELAB": {"L*": 81, "a*": 4, "b*": 0, "C*": 4}, "sunlight_absorbed_by_an_opaque_piece_percent": 39, "daylight_through_a_10_nm_film_percent": 28, "width_of_hyperbolic_range_eV": 0.0, "absorption_of_a_small_sphere_in_water_um2_per_um3": {"400 to 700 nm": 19, "700 to 1350 nm": 4.9}, "mean_interband_ε2_from_800_to_2500_nm": 37}, "structure": {"cell": {"a": 5.631, "b": 16.918, "c": 7.933}, "sites": [["La", "4k", 0, 0, 0.2558], ["La", "8n", 0, 0.3332, 0.249], ["Sc", "2b", 0.5, 0, 0], ["Mg", "2c", 0.5, 0, 0.5], ["Mg", "4i", 0, 0.1619, 0], ["Mg", "4j", 0, 0.1678, 0.5]], "relaxed_in": "r²SCAN", "starting_structure": "a calculated one from the Alexandria database"}, "ground_state": {"method": "r²SCAN", "program": "dft", "energy_above_hull_meV_per_atom": 28, "magnetic_order": "none"}, "notes_on_the_results": {"notes": ["The free electrons' plasma energy is 2.45 eV (2.4 along a, 2.4 along b and 2.5 along c). The mean ε₁ first rises through zero at 0.81 eV, but with an ε₂ of 38 that is too damped to count as a plasmon. The lowest zero that is sharp, or has little loss, is the plasmon at 10.44 eV.", "Up to 8 eV, the mean ε₂ of the transitions between bands has a local peak of 4.8 at 5.3 eV. It is already over 1 at 0.3 eV, the lowest energy that is looked at, so no onset is given. A clear window, in which it stays under 1 just above the plasmon, is looked for only where the plasmon lies under 5 eV.", "At 633 nm, depending on the polarisation, it reflects 62% along a, 60% along b and 61% along c, a contrast of 3 points by the unrounded values.", "Between 0.5 and 5 eV, a small sphere of it in water absorbs with its most prominent peak at 4.80 eV, where its cross-section for each volume is 136 μm² per μm³ and ε is −2.3 + 3.1i for the polarisation that absorbs most. The sphere's plasmon needs ε₁ near −3.5 and a small ε₂.", "From 1.14 eV to 1.21 eV, ε₁ is negative for one polarisation and positive for another. But to count as hyperbolic it has to be larger in size than ε₂ in both, and no such range is 0.05 eV wide. Within that stretch it comes nearest at 1.18 eV, where ε is −1.2 + 35i along a, 1.5 + 38i along b and −1.2 + 37i along c."]}, "run_times": {"this_property": ["r²SCAN single point with independent-particle optics (12 atoms, 160 k-points, 80-point k-mesh for the optics, 245 bands, k·p interpolation between the k-points): 3.4 min on 4 vCPUs (AMD EPYC)."]}}